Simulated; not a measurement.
{"property": "binding energies and charge levels of a defect pair", "host": "bixbyite Y₂O₃", "formula": "Y2O3", "space_group": "Ia-3", "defect": "Al on a site of Y next to F on a site of O", "symbol": "Al_Y–F_O", "method": "The defects' values and the gaps are calculated by DFT, and not measured. The main ones are the hybrid HSE06's, with PBE0's and r²SCAN's beside them where those were obtained. The program is the DFT code, a plane-wave PAW code, at 420 eV, with one mean-value k-point in each supercell. In every functional the cell is held at r²SCAN's lattice, and the host's sites and the distances between them are r²SCAN's. At each charge r²SCAN relaxed many starts in the small cell (sites, bonds made or broken, spins and random moves), and the best of those in the main cell. HSE06 then relaxed the best few at the charges that might be stable, with further starts where a carrier might settle on one atom. PBE0, whose gap is wider, relaxed HSE06's lowest states again. Charged cells have Kumagai and Oba's correction (Phys. Rev. B 89, 195205), by our own code, with the static permittivity. Band edges are the perfect crystal's in the same functional, a hybrid's from a coarse mesh plus r²SCAN's change to a fine one, and they aren't shifted to the measured gap. As a check of the size, r²SCAN's lowest structures were relaxed again in the large cell. There is no spin–orbit coupling, dispersion term or vibrational energy. Each run's spin is collinear and fixed. Open shells with no net spin were tried only on dangling bonds in a covalent crystal, or where some moments had turned over by themselves. Holes on separate anions were mostly tried only with parallel spins, so their net spin is undecided.", "known_error": "Against 60 measured levels of pairs, most of them in Si and none a deep one in an oxide, this method's HSE06 missed by 0.09 eV on average and by at most 0.42, so close levels or spins may be in the wrong order, and 14 of the 60 came out metastable or at or beyond a band's edge. Against 18 measured binding energies HSE06 missed by 0.21 eV on average and by at most 0.74, nearly always binding too strongly. Other functionals' values weren't checked against measurements. Levels in wide-gap oxides and nitrides are probably less sure, since they move with the share of exact exchange. The large cell moved about 95% of r²SCAN's levels and bindings by 0.09 eV or less, though it tends to move a layered host's further. Searching 61 defects again, with three times the random moves, found a lower state in HSE06 for 5 of them, by 0.2 to 0.5 eV, and at 7 of 183 stable charges.", "definitions": "The two parts are nearest neighbours of their kinds of site, and an interstitial lies beside its partner or on an atom beside it. A binding energy is the separate parts' energy less the pair's, so it's positive where they attract. At a fixed charge the parts share it in the cheapest way that their counted states allow, which may leave a hole (h⁺) or an electron (e⁻) to the crystal. At a given Fermi level each has its own stable charge, and electrons come and go at that level. A neutral defect is the lowest of its neutral state and its charged ones with their carriers given to the crystal, at the band's edge or self-trapped. Each charge has the lowest sites, shape and spin that were found for it, so a level may join states on unlike sites. Levels are thermodynamic. Stable charges, structures and unlabelled values are HSE06's. A level at or just beyond an edge is of a localised state, and may lie inside the real gap, above all where HSE06's is too narrow. Another functional's values are for the same charges, from its own valence band, and may lie outside its own gap. They're left out where no such state was obtained in it, or its lowest isn't counted. A state isn't counted if a carrier has over 30% of its weight spread on the far half of the atoms, so shallow, hydrogen-like levels are missing, and such a donor or acceptor shows as charged across the gap. Nor is one in which the host breaks down at an extreme charge, by joining its anions with more holes than the parts bring or by further atoms leaving their sites, though most that have a milder charge's shape do count, as do most pairs with v_O at +2. Such states weren't searched in full. A state's energy is its cell's less the perfect cell's, with its electrons exchanged at the valence band's top and no reservoir for its atoms. Its nearest atoms are in Å from its middle. An atom's moment is the spin in its share of the cell, which can be a neighbour's dangling bond's. A small v is a vacancy.", "notes_with_values_in_HSE06_unless_they_name_another_method": ["Some of these results are doubtful; see the notes after them."], "band_gap_eV": {"HSE06": 5.66, "PBE0": 6.38, "r2SCAN": 4.68}, "binding_energies": {"at_fixed_charge": [{"reaction": "Al_Y(+1) + F_O(+1) → Al_Y–F_O(+2)", "binding_eV": {"HSE06": 0.3, "PBE0": 0.3, "r2SCAN": 0.29, "r2SCAN_in_the_large_cell": 0.27}}, {"reaction": "Al_Y(0) + F_O(+1) → Al_Y–F_O(+1)", "binding_eV": {"HSE06": 0.52, "PBE0": 0.53, "r2SCAN": 0.53, "r2SCAN_in_the_large_cell": 0.51}}, {"reaction": "Al_Y(0) + F_O(0) → Al_Y–F_O(0)", "binding_eV": {"HSE06": 0.61, "PBE0": 0.62, "r2SCAN": 0.63, "r2SCAN_in_the_large_cell": 0.62}}, {"reaction": "Al_Y(0) + F_O(-1) → Al_Y–F_O(-1)", "binding_eV": {"HSE06": 0.67, "PBE0": 0.65, "r2SCAN": 0.55, "r2SCAN_in_the_large_cell": 0.54}}], "by_fermi_level_in_HSE06": [{"fermi_level": "the host's own trapped hole's", "reaction": "Al_Y(+2) + F_O(+1) + e⁻ → Al_Y–F_O(+2)", "doubt": "Undecided, since in HSE06 it would move by +0.7 eV with the rearranged states that aren't counted.", "binding_eV": {"HSE06": -0.2}}, {"fermi_level": "mid-gap", "reaction": "Al_Y(0) + F_O(+1) → Al_Y–F_O(+1)", "binding_eV": {"HSE06": 0.52}}, {"fermi_level": "the conduction band's bottom", "reaction": "Al_Y(-1) + F_O(-1) → Al_Y–F_O(-1) + e⁻", "binding_eV": {"HSE06": 0.32}}], "between_neutral_defects_in_HSE06": {"binding_eV": {"HSE06": 0.61}, "with_their_carriers_in_the_crystal": []}, "further_apart_in_r2SCAN": {"charge": 1, "about": "Some pairings beyond nearest neighbours, on the nearest pair's kinds of site, each relaxed once at its spin, with no search. A negative energy means that it's bound more strongly.", "pairings": [{"sites_apart_Å": 4.0, "energy_above_the_nearest_pair_eV": {"r2SCAN": 0.55}}, {"sites_apart_Å": 4.22, "energy_above_the_nearest_pair_eV": {"r2SCAN": 0.62}}, {"sites_apart_Å": 4.47, "energy_above_the_nearest_pair_eV": {"r2SCAN": 0.58}}, {"sites_apart_Å": 4.49, "energy_above_the_nearest_pair_eV": {"r2SCAN": 0.56}}, {"sites_apart_Å": 4.5, "energy_above_the_nearest_pair_eV": {"r2SCAN": 0.56}}, {"sites_apart_Å": 4.51, "energy_above_the_nearest_pair_eV": {"r2SCAN": 0.58}}, {"sites_apart_Å": 4.97, "energy_above_the_nearest_pair_eV": {"r2SCAN": 0.6}}, {"sites_apart_Å": 5.23, "energy_above_the_nearest_pair_eV": {"r2SCAN": 0.37}}]}}, "stable_charges_in_HSE06": [2, 1, 0, -1], "charge_transition_levels": [{"transition": "(+2/+1)", "above_valence_band_eV": {"HSE06": 0.64, "PBE0": 1.02, "r2SCAN": -0.01, "r2SCAN_in_the_large_cell": -0.01}, "below_conduction_band_in_HSE06_eV": 5.02}, {"transition": "(+1/0)", "above_valence_band_eV": {"HSE06": 4.99, "PBE0": 5.38, "r2SCAN": 4.2, "r2SCAN_in_the_large_cell": 4.2}, "below_conduction_band_in_HSE06_eV": 0.67}, {"transition": "(0/-1)", "above_valence_band_eV": {"HSE06": 5.03, "PBE0": 5.42, "r2SCAN": 4.41, "r2SCAN_in_the_large_cell": 4.4}, "below_conduction_band_in_HSE06_eV": 0.63}], "parts_alone": {"Al_Y": {"stable_charges_in_HSE06": [2, 1, 0, -1], "charge_transition_levels": [{"transition": "(+2/+1)", "above_valence_band_eV": {"HSE06": 0.62, "PBE0": 1.0, "r2SCAN": -0.03, "r2SCAN_in_the_large_cell": -0.04}, "below_conduction_band_in_HSE06_eV": 5.04}, {"transition": "(+1/0)", "above_valence_band_eV": {"HSE06": 0.87, "PBE0": 1.25, "r2SCAN": 0.23, "r2SCAN_in_the_large_cell": 0.23}, "below_conduction_band_in_HSE06_eV": 4.79}, {"transition": "(0/-1)", "above_valence_band_eV": {"HSE06": 5.31, "PBE0": 5.7, "r2SCAN": 4.52, "r2SCAN_in_the_large_cell": 4.51}, "below_conduction_band_in_HSE06_eV": 0.35}]}, "F_O": {"stable_charges_in_HSE06": [1, -1], "charge_transition_levels": [{"transition": "(+1/-1)", "above_valence_band_eV": {"HSE06": 5.08, "PBE0": 5.47, "r2SCAN": 4.32, "r2SCAN_in_the_large_cell": 4.31}, "below_conduction_band_in_HSE06_eV": 0.57}], "levels_of_metastable_charges_between": [{"transition": "(+1/0)", "above_valence_band_eV": {"HSE06": 5.08, "PBE0": 5.47, "r2SCAN": 4.3, "r2SCAN_in_the_large_cell": 4.31}, "below_conduction_band_in_HSE06_eV": 0.58}, {"transition": "(0/-1)", "above_valence_band_eV": {"HSE06": 5.09, "PBE0": 5.46, "r2SCAN": 4.33, "r2SCAN_in_the_large_cell": 4.31}, "below_conduction_band_in_HSE06_eV": 0.57}]}}, "states": [{"method": "HSE06", "charge": 2, "stable_for_fermi_levels_eV": [0.0, 0.64], "net_spin_μB": 1, "structure": "One Al lies 0.30 Å from a 6-fold site of Y, with 4 O at 1.82 to 1.86 Å. One F lies 0.36 Å from a 4-fold site of O, with 3 Y at 2.26 to 2.31 Å, 3 O at 2.77 to 2.87 Å and 1 Al at 2.88 Å. Those two atoms are 2.88 Å apart. Its largest moments, in μB, are 0.81 on O.", "energy_eV": {"HSE06": 3070.685}, "of_which_Kumagai_Oba_correction_eV": 0.246, "nearest_atoms": ["Al 0.87 -0.87 0.75", "F -0.87 0.87 -0.75", "O 1.99 -1.85 1.80", "O 1.98 0.11 -0.32", "O -0.10 -1.96 -0.40", "O -0.08 0.22 1.93", "Y -1.77 1.80 1.09", "Y 0.97 1.46 -1.98", "Y -1.76 -0.90 -1.96", "O -0.34 0.15 -3.37", "O -2.78 2.93 -0.52", "O -0.87 -2.63 2.17", "O -0.23 3.04 -2.97"], "next_state_found": {"method": "HSE06", "higher_by_eV": {"HSE06": 0.02}, "net_spin_μB": 1, "structure": "One Al lies 0.33 Å from a 6-fold site of Y, with 4 O at 1.82 to 1.86 Å. One F lies 0.37 Å from a 4-fold site of O, with 3 Y at 2.26 to 2.31 Å, 3 O at 2.76 to 2.89 Å and 1 Al at 2.90 Å. Those two atoms are 2.90 Å apart. Its largest moments, in μB, are 0.70 on O and 0.25 on O."}}, {"method": "HSE06", "charge": 1, "stable_for_fermi_levels_eV": [0.64, 4.99], "net_spin_μB": 0, "structure": "One Al lies on a 6-fold site of Y, with 4 O at 1.83 to 1.89 Å. One F lies 0.40 Å from a 4-fold site of O, with 3 Y at 2.26 to 2.31 Å, 3 O at 2.77 to 2.86 Å and 1 Al at 2.91 Å. Those two atoms are 2.91 Å apart.", "energy_eV": {"HSE06": 3071.327}, "of_which_Kumagai_Oba_correction_eV": 0.017, "nearest_atoms": ["Al 0.87 -0.89 0.76", "F -0.87 0.89 -0.76", "O 2.06 -1.82 1.78", "O 2.00 0.12 -0.32", "O -0.03 0.30 1.91", "O -0.03 -1.94 -0.53", "Y -1.74 1.81 1.11", "Y 0.99 1.46 -1.97", "Y -1.71 -0.91 -1.93", "O -0.79 -2.54 2.20", "O -0.31 0.16 -3.37", "O -2.75 2.94 -0.51", "O -0.21 3.05 -2.95", "O -3.17 0.49 -2.92"], "next_state_found": {"method": "HSE06", "higher_by_eV": {"HSE06": 0.06}, "net_spin_μB": 0, "structure": "One F lies on a 4-fold site of O, with 3 Y at 2.33 to 2.40 Å, 1 Al at 2.78 Å and 3 O at 2.86 to 2.90 Å. One Al lies 0.58 Å from a 6-fold site of Y, with 4 O at 1.81 to 1.85 Å. Those two atoms are 2.78 Å apart."}}, {"method": "HSE06", "charge": 0, "stable_for_fermi_levels_eV": [4.99, 5.03], "net_spin_μB": 1, "structure": "One Al lies on a 6-fold site of Y, with 4 O at 1.83 to 1.88 Å. One F lies 0.38 Å from a 4-fold site of O, with 3 Y at 2.26 to 2.37 Å, 4 O at 2.76 to 2.92 Å and 1 Al at 2.89 Å. Those two atoms are 2.89 Å apart. Its largest moments, in μB, are 0.24 on Y.", "energy_eV": {"HSE06": 3076.316}, "of_which_Kumagai_Oba_correction_eV": 0, "nearest_atoms": ["Al 0.86 -0.87 0.77", "F -0.86 0.87 -0.77", "O 2.05 -1.81 1.79", "O -0.03 -1.92 -0.45", "O 1.99 0.14 -0.31", "O -0.04 0.31 1.92", "Y -1.75 1.80 1.09", "Y 0.97 1.47 -1.97", "Y -1.64 -1.00 -2.01", "O -0.32 0.25 -3.40", "O -0.83 -2.56 2.22", "O -2.77 2.94 -0.52", "O -0.23 3.07 -2.95"], "next_state_found": {"method": "HSE06", "higher_by_eV": {"HSE06": 0.11}, "net_spin_μB": 1, "structure": "One Al lies on a 6-fold site of Y, with 4 O at 1.83 to 1.89 Å. One F lies 0.44 Å from a 4-fold site of O, with 3 Y at 2.27 to 2.30 Å and 3 O at 2.75 to 2.81 Å. Those two atoms are 2.95 Å apart. Its largest moments, in μB, are 0.22 on Y."}}, {"method": "HSE06", "charge": -1, "stable_for_fermi_levels_eV": [5.03, 5.66], "net_spin_μB": 0, "structure": "One F lies 0.32 Å from a 4-fold site of O, with 3 Y at 2.26 to 2.38 Å and 2 O at 2.82 to 2.83 Å. One Al lies between the sites, with 3 O at 1.83 to 1.87 Å and 3 Y at 2.96 to 3.02 Å. A 6-fold site of Y is empty, 2.58 Å from the F and 1.21 Å from the Al. Those two atoms are 3.73 Å apart.", "energy_eV": {"HSE06": 3081.344}, "of_which_Kumagai_Oba_correction_eV": 0.196, "nearest_atoms": ["F -0.93 -1.22 -1.43", "Al 0.89 0.93 1.01", "O 1.51 -0.71 1.51", "O 1.48 1.19 -0.71", "O -0.69 1.49 1.84", "Y 0.42 -2.81 -2.30", "Y -2.35 0.37 -2.25", "Y -2.30 -2.39 0.12", "O -1.44 1.95 -1.06", "O -1.42 -1.46 1.84", "O -0.88 -3.95 -0.75", "O -3.64 -0.77 -0.74", "Y 2.99 0.43 3.03", "Y 2.97 2.89 0.19", "Y 0.55 3.21 2.95", "O 1.51 -1.13 -3.27"], "next_state_found": {"method": "HSE06", "higher_by_eV": {"HSE06": 0.06}, "net_spin_μB": 0, "structure": "One F lies between the sites, with 4 Y at 2.28 to 2.51 Å and 5 O at 2.56 to 2.74 Å. One Al lies 0.32 Å from a 6-fold site of Y, with 3 O at 1.87 to 1.93 Å. A 4-fold site of O is empty, 2.23 Å from the F and 2.43 Å from the Al. Those two atoms are 4.30 Å apart."}}], "search": {"charges_tried": [-5, -4, -3, -2, -1, 0, 1, 2, 3], "r2SCAN_relaxations_in_the_small_cell": 524, "r2SCAN_relaxations_in_the_main_cell": 59, "HSE06_relaxations": 40}, "host_crystal": {"lattice": "relaxed in r²SCAN", "primitive_cell_Å": ["5.3046 5.3046 5.3046", "5.3046 -5.3046 -5.3046", "-5.3046 5.3046 -5.3046"], "atoms_Å": ["Y 0.0000 0.0000 0.0000", "Y 0.0000 5.3046 0.0000", "Y 0.0000 0.0000 -5.3046", "Y 5.3046 0.0000 0.0000", "Y -2.3069 5.3046 -2.6523", "Y 7.6115 0.0000 -2.6523", "Y 2.3069 0.0000 -2.6523", "Y 2.9977 5.3046 -2.6523", "Y 2.6523 2.9977 0.0000", "Y 2.6523 2.3069 -5.3046", "Y 7.9569 2.3069 0.0000", "Y -2.6523 2.9977 -5.3046", "Y 0.0000 2.6523 -7.6115", "Y 5.3046 2.6523 2.3069", "Y 5.3046 2.6523 -2.9977", "Y 0.0000 2.6523 -2.3069", "O 1.0434 1.4936 -3.9266", "O 4.2612 3.8110 -1.3780", "O -1.0434 3.8110 -3.9266", "O 6.3480 1.4936 -1.3780", "O 1.0434 9.1156 -1.3780", "O 4.2612 -3.8110 -3.9266", "O -1.0434 6.7981 -1.3780", "O 6.3480 -1.4936 -3.9266", "O 1.3780 6.3480 -3.8110", "O 3.9266 -1.0434 -1.4936", "O 1.3780 4.2612 -1.4936", "O 3.9266 1.0434 -3.8110", "O 3.9266 6.3480 3.8110", "O 1.3780 -1.0434 -9.1156", "O 3.9266 4.2612 1.4936", "O 1.3780 1.0434 -6.7981", "O 1.4936 6.6826 1.0434", "O 3.8110 -1.3780 -6.3480", "O 3.8110 6.6826 -1.0434", "O 1.4936 -1.3780 -4.2612", "O 3.8110 3.9266 -4.2612", "O 1.4936 1.3780 -1.0434", "O 1.4936 3.9266 -6.3480", "O 3.8110 1.3780 1.0434"], "static_permittivity_in_r2SCAN_xx_yy_zz": [12.8, 12.8, 12.8], "supercells": {"small": {"atoms": 80, "nearest_image_Å": 10.6}, "main": {"atoms": 160, "nearest_image_Å": 15, "matrix": [[-1, 1, 0], [0, -1, 1], [1, 2, 1]], "k_point": [-0.02, -0.23, -0.25]}, "large": {"atoms": 320, "nearest_image_Å": 18.4}}}, "notes_on_the_results": {"notes_with_values_in_HSE06_unless_they_name_another_method": ["As the cell gives it, Al_Y–F_O would also take the charge -2 within 0.3 eV of the conduction band. That isn't counted, as those electrons may be the host's own, and so may those of any level as near to that band.", "Al_Y–F_O(+3) has a state in which atoms of the host have joined or left their sites to take the further holes, which isn't counted. It would lie under the less positive charges for a Fermi level below 0.75 eV.", "As the cell gives it, Al_Y would also take the charge -2 within 0.3 eV of the conduction band. That isn't counted, as those electrons may be the host's own, and so may those of any level as near to that band.", "In HSE06 the host traps a hole by itself, 0.13 eV from the band's edge, so a further one that a defect holds no more than 0.05 eV deeper isn't counted."]}, "run_times": ["search of many r²SCAN relaxations, four at a time, in the small cell, 12 runs (80 atoms): 944 to 2,940 s each on 16 vCPUs (AMD EPYC, Intel Xeon).", "r²SCAN relaxation, in the main cell, 68 runs: 56 to 434 s each on 8 vCPUs (AMD EPYC, Intel Xeon).", "HSE06 band edges, in the primitive cell (40 atoms): 18 s on 32 vCPUs (AMD EPYC).", "r²SCAN band edges, in the primitive cell, 2 runs (40 atoms): 7 to 10 s each on 32 vCPUs (AMD EPYC).", "HSE06 relaxation, in the main cell, 41 runs: 6 to 26 s each on one H100.", "r²SCAN relaxation, in the large cell, 7 runs: 5 to 15 s each on one H100.", "PBE0 relaxation, in the main cell, 7 runs: 6 to 16 s each on one H100.", "PBE0 band edges, in the primitive cell (40 atoms): 13 s on 32 vCPUs (AMD EPYC)."]}